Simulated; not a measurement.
{"formula": "Ba2Cu2Cd2S5", "space_group": "C2/m", "property": "doping limits", "method": {"name": "r²SCAN supercells of the charged native defects, at one k-point, corrected for their size, and set against HSE06's band edges", "program": "VASP 6.6.1, with our DFT code for the band edges and the permittivity, and pydefect 0.10.1 for the correction", "known_error": "Where two crystals' limits differed by 0.75 eV or more, the one with the lower value had reached the higher measured carrier density in 26 of 26 p-type pairs, mostly against three oxides, and 36 of 47 n-type ones, and in wide gaps the limits can be too hopeful by 0.7 eV or more."}, "notes": ["The limits are from vacancies of Ba, Cu, Cd and S; interstitial Ba, Cu, Cd and S; the antisites S on Ba, S on Cu, S on Cd, Ba on S, Ba on Cu, Cu on S, Cd on S, Cd on Cu, Cu on Ba and Cu on Cd. Net charges are in brackets, with any spin. With its electrons paired, each is taken at its usual charges, or, if it has none, at growing charges of both signs, up to one that is too great for it, and beyond 4 only as far as its ions' full charges lead. Unpaired electrons are tried where one of those states has a level for them. A listed state needn't be the defect's stable one anywhere in the gap, and at a high charge may include carriers that the host traps beside it. The supercell has 55 atoms, and its images lie 10.1 Å apart. There, at one mean-value k-point, away from Γ, VASP relaxed 141 defect structures with PBEsol, and then, with r²SCAN, each defect's best at each charge that it held. A relaxation stops, often at its first step in the second functional, once it is predicted to gain under 4 meV more in the first or 8 meV in the second, and that gain is counted. One that runs out of steps may have up to 50 meV left. The size correction (after Kumagai and Oba) uses a static permittivity of 11.6 to 19.9 by axis.", "A limit is the Fermi level at which the first of these native defects costs nothing, and says nothing of whether a dopant dissolves or is shallow.", "The remaining notes are on the crystal's structure and ground state.", "r²SCAN puts Cu's and Ag's filled d levels too high, so such a compound's gap is typically 0.6 to 1.1 eV too narrow, and can close."], "caution": "Some of these results are doubtful; see the notes after them.", "structure": {"cell": {"a": 14.717, "b": 4.102, "c": 9.204, "beta": 113.58}, "sites": [["Ba", "4i", 0.3298, 0, 0.8038], ["Cu", "4i", 0.3759, 0, 0.4533], ["Cd", "4i", 0.0503, 0, 0.7572], ["S", "2a", 0, 0, 0], ["S", "4i", 0.1285, 0, 0.4409], ["S", "4i", 0.3369, 0, 0.1852]], "relaxed_in": "r²SCAN", "starting_structure": "a calculated one from the Open Quantum Materials Database"}, "values": {"host_band_gap_eV": 2.19, "p_type_limit_above_valence_band_eV": -0.08, "n_type_limit_below_conduction_band_eV": 1.13, "growth_for_these_limits": "the only one that competing phases leave"}, "ground_state": {"method": "r²SCAN", "program": "our DFT code", "energy_above_hull_meV_per_atom": 9, "magnetic_order": "none"}, "notes_on_the_results": {"notes": ["Aligned by the mean electrostatic potential, HSE06's valence-band top lies 0.61 eV below r²SCAN's, and its conduction-band bottom 0.09 eV above r²SCAN's, whose gap is 1.49 eV with the supercell's settings. The chemical potentials are bounded by the crystal's competing phases, calculated in our DFT code with r²SCAN at 0 K. Any lower form of its own formula is ignored. These energies put the crystal 9 meV per atom above its competing phases of other formulas, which is within the functional's error, so it is taken as level with them, which narrows the chemical potentials' range or fixes them.", "p-type limit: −0.08 eV, counted from the valence-band top into the gap, and so inside the band. Only with the Fermi level there would Cd on Cu (+) cost nothing. By HSE06's edges that is too near the edge to tell whether p-type doping is hindered. This is with chemical potentials, counted from the elements at 0 K, of −4.21 eV for Ba, 0.00 eV for Cu, −0.89 eV for Cd and −0.72 eV for S, in equilibrium with elemental Cu, solid CdS from the Materials Project, solid Ba₂CdS₃ from the Materials Project and solid BaCu₃S₃ from Alexandria. The limit depends on how stable solid BaCu₃S₃ really is, for which only a predicted structure was used.", "In that growth, with the Fermi level at the valence-band top, the formation energies, in the order in which the donors would pin it, are 0.08 eV for Cd on Cu (+), 0.12 eV for interstitial Cu (+), 0.35 eV for the S vacancy (2+), 1.05 eV for interstitial Cd (2+), 2.62 eV for Ba on S (4+), 1.84 eV for Cd on S (2+), 3.91 eV for Ba on S (3+, spin 1/2), 1.58 eV for Ba on Cu (+), 3.81 eV for interstitial Ba (2+), 1.96 eV for S on Cu (+), 2.08 eV for Cu on S (+), 4.45 eV for Ba on S (2+), 2.41 eV for interstitial Cd (+, spin 1/2), 2.66 eV for S on Cd (+, spin 1/2), 2.77 eV for S on Ba (+, spin 1/2), 2.89 eV for Cd on S (+, spin 1/2) and 5.82 eV for Ba on S (+, spin 1/2). For a lower form of interstitial Ba (2+), interstitial Ba (+) and a lower form of Ba on S (2+) there is only a rough estimate from PBEsol, by which each would pin the Fermi level later. Cd on Cu (+) has 3 S at 2.51 Å and 1 Cu at 2.81 Å, where Cu had 3 S at 2.29 Å, and lies 0.5 Å off the site.", "n-type limit: 1.13 eV, counted from the conduction-band bottom into the gap. With the Fermi level there, Cu on Cd (−) costs nothing. This is in the same growth. The limit depends on how stable solid BaCu₃S₃ really is, for which only a predicted structure was used.", "In that growth, with the Fermi level at the conduction-band bottom, the formation energies, in the order in which the acceptors would pin it, are −1.13 eV for Cu on Cd (−), −1.05 eV for the Cu vacancy (−), −1.57 eV for the Cd vacancy (2−), −1.56 eV for the Ba vacancy (2−), −0.54 eV for Cu on Ba (−), −0.42 eV for Cu on Ba (2−, spin 1/2), −0.13 eV for interstitial S (2−), −0.08 eV for interstitial S (3−, spin 1/2), 0.02 eV for S on Ba (2−), 0.37 eV for S on Ba (4−), 0.73 eV for S on Ba (3−, spin 1/2), 0.46 eV for the Cd vacancy (−, spin 1/2), 0.46 eV for the Ba vacancy (−, spin 1/2), 1.82 eV for the S vacancy (3−, spin 1/2), 2.85 eV for Cu on S (4−, spin 1/2), 1.45 eV for the S vacancy (2−), 2.19 eV for Cu on S (3−), 0.81 eV for interstitial S (−, spin 1/2), 3.47 eV for Cd on S (4−), 3.25 eV for Cd on S (3−, spin 1/2), 2.39 eV for Cu on S (2−, spin 1/2), 1.23 eV for S on Ba (−, spin 1/2), 2.84 eV for Cd on S (2−), 7.56 eV for Ba on S (4−), 1.93 eV for the S vacancy (−, spin 1/2), 6.59 eV for Ba on S (3−, spin 1/2), 2.59 eV for Cu on S (−), 6.22 eV for Ba on S (2−), 3.43 eV for Cd on S (−, spin 1/2) and 6.37 eV for Ba on S (−, spin 1/2). Where a defect costs more at a greater charge, by these energies it never takes that charge with the Fermi level in the gap. For a lower form of S on Ba (4−), a lower form of Ba on S (2−), a lower form of Ba on S (4−), a lower form of Ba on S (3−, spin 1/2), Ba on S (5−) and Cd on S (5−) there is only a rough estimate from PBEsol, by which each would pin the Fermi level later. Cu on Cd (−) has 4 S at 2.37 to 2.47 Å, where Cd had 4 S at 2.53 to 2.62 Å.", "Interstitial Ba (3+), S on Ba (2+), S on Cu (3+), S on Cu (2+), S on Cd (4+), S on Cd (2+), S on Cd (3+), Cu on S (3+), Cu on S (2+), Cd on S (4+) and Cd on S (3+) are left out, since each doesn't hold that charge here, and takes electrons from the valence band or from distant atoms. Whether a defect holds a charge was tested only in PBEsol or r²SCAN, so a state that is left out might be held with the Fermi level between r²SCAN's band edge and HSE06's. The p-type limit lies beyond r²SCAN's own band edge, so such a state could pin the Fermi level sooner. A hole or an electron in a wide orbital that is made of a band's own states is taken to move with that band's edge from r²SCAN to HSE06. The formation energies above include that change, which is 0.61 eV for S on Ba (+, spin 1/2), 0.61 eV for S on Cd (+, spin 1/2), 0.61 eV for the Ba vacancy (−, spin 1/2) and 0.61 eV for the Cd vacancy (−, spin 1/2)."]}, "run_times": {"this_property": ["Our DFT code, r²SCAN single point (11 atoms, 36 k-points): 12 s on 4 vCPUs (Intel Xeon).", "Our DFT code, HSE06 single point with band energies (11 atoms, 60 k-points, bands at 5 k-points): 3.1 min on 16 vCPUs (Intel Xeon).", "Our DFT code, r²SCAN single point with band energies (11 atoms, 108 k-points, bands at 4 k-points): 21 s on 4 vCPUs (Intel Xeon).", "Our DFT code, r²SCAN DFPT Γ-point phonons, permittivity and Born charges with their ground state (11 atoms, 108 k-points, further k-points of its own for the field's response): 80 s on 16 vCPUs (AMD EPYC).", "pydefect, finite-size charge corrections, 189 runs: 1 to 3 s each on 4 vCPUs, summing to 6.8 min.", "Its runs, timed or not, include those on the perfect crystal, and any on an element, but not those behind its hull of competing phases."]}}